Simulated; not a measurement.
{"formula": "Pd2Pt", "space_group": "I4/mmm", "property": "orbital make-up of the electronic states", "method": {"name": "r²SCAN, with Löwdin's projections of the states", "program": "our DFT code", "known_error": "In our tests on 61 crystals, our DFT code and VASP agreed within 0.05 eV on a centre and 1 point on a share nine times in ten, but another choice of orbitals often changes a share by 10 to 60% of itself, and typically moves a centre by 0.1 eV, or by 0.3 for an early metal's d and 0.7 for a metal's p."}, "notes": ["Our DFT code projects the states on free atoms' orbitals, made orthogonal by Löwdin's method, and our own script averages over energy, so counts and shares are approximate.", "A shell's centre is the mean energy of the middle 80% of its filled states, over all its element's atoms, and its marks are the means around their 10% and 90% points. Its count includes its share of the bonds, so a formally empty shell has one too.", "Energies are from the Fermi level, and states are counted down to −12 eV. A shell may have gaps between its marks, so its centre is a mean and needn't be a level. Weight in a distant band can pull a mark far out, and the centre too.", "Densities of states are of both spins, and are converged to about 5%, except beside narrow peaks and in dips. Those at the Fermi level are averaged over about 0.1 eV, so beside a steep edge they take in its tail.", "The rest of the states lies in shells that aren't named, such as most elements' outer s, or in no orbital, as between the atoms. Most metals' empty p shells aren't projected on, so their neighbours' counts and shares take in part of that weight.", "These states are calculated without spin–orbit coupling, which would split Pt 5d.", "The remaining notes are on the crystal's structure and ground state.", "The magnetic orders were compared without spin–orbit coupling, which is strong on Pt, and can change which is lowest."], "caution": "The crystal's structure or ground state is in some doubt; see the notes after the results.", "values": {"filled_shells": {"Pd 4d": {"electrons_per_atom": 9.2, "centre_eV": -2.72, "lower_mark_eV": -5.0, "upper_mark_eV": -0.6}, "Pt 5d": {"electrons_per_atom": 8.9, "centre_eV": -3.12, "lower_mark_eV": -5.5, "upper_mark_eV": -0.5}}, "states_at_the_fermi_level_per_eV_per_atom": 1.36, "mean_states_per_eV_per_atom_in_ranges_from_the_fermi_level": {"−1.5 to 0 eV": 1.6, "−0.3 to 0 eV": 1.56, "0 to 0.3 eV": 1.21, "0 to 1.5 eV": 0.51}, "shares_at_the_fermi_level_percent": {"Pd 4d": 62, "Pt 5d": 33, "the rest": 5}, "states_at_the_fermi_level_per_eV_per_atom_of_its_element": {"Pd 4d": 1.26, "Pt 5d": 1.35}}, "structure": {"cell": {"a": 2.763, "c": 11.838}, "sites": [["Pd", "4e", 0, 0, 0.3333], ["Pt", "2a", 0, 0, 0]], "relaxed_in": "r²SCAN", "starting_structure": "a calculated one from the Alexandria database"}, "ground_state": {"method": "r²SCAN", "program": "our DFT code", "energy_above_hull_meV_per_atom": 12, "magnetic_order": "ferromagnetic"}, "notes_on_the_results": {"notes": ["Within 1.5 eV of the Fermi level the density of states, per eV and atom and averaged over about 0.1 eV, is highest (1.96) at −0.40 eV. Within 1.5 eV of the Fermi level it is lowest (0.24) at the upper end of that range.", "The remaining notes are on the crystal's structure and ground state.", "DFT often gives a metal weak moments that the real one lacks, so this one's may not be real.", "Spin–orbit coupling takes the ground state's largest spin moment from 0.43 to 0.27 μB."]}, "run_times": {"this_property": ["Our DFT code, r²SCAN single point with density of states, 2 runs (3 atoms, 24×24×24 k-mesh for the density of states, spin-polarised): 25 s (13×13×13 k-mesh) and 36 s (20×20×20 k-mesh) on 16 vCPUs (AMD EPYC)."]}}